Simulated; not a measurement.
{"formula": "Sr2P", "space_group": "Cmce", "property": "electric field gradients and quadrupole couplings", "method": {"name": "r²SCAN+rVV10", "program": "dft", "known_error": "In our tests on 74 crystals, 83 quadrupole couplings of various elements lay typically 10% from the measured ones, and within 25% four times in five, though small ones can be far off."}, "notes": ["The gradients are for atoms at rest. Vzz is the tensor's principal value of largest size. A coupling is the size of eQVzz/h, for the isotope's tabulated quadrupole moment Q (Stone, IAEA, INDC(NDS)-0833, 2021)."], "caution": "Some of these results are doubtful; see the notes after them.", "values": {"sites": {"Sr": {"Vzz_1e21_V_per_m2": 1.18, "asymmetry": 0.05, "Vzz_axis": "along c", "isotope": "87Sr", "quadrupole_coupling_size_MHz": 8.68, "highest_NQR_line_MHz": 1.45}, "P": {"Vzz_1e21_V_per_m2": 2.07, "asymmetry": 0.06}}}, "structure": {"cell": {"a": 4.455, "b": 7.658, "c": 14.941}, "sites": [["Sr", "8f", 0, 0.166, 0.3954], ["P", "4a", 0, 0, 0]], "relaxed_in": "r²SCAN+rVV10", "starting_structure": "a calculated one from the Alexandria database"}, "ground_state": {"method": "r²SCAN+rVV10", "program": "dft", "energy_above_hull_meV_per_atom": 79, "magnetic_order": "none"}, "notes_on_the_results": {"notes": ["Among the atoms of Sr, Vzz lies along 2 different directions.", "At P, a coarser mesh of k-points may change the gradient by up to a quarter, or by 0.04 × 10²¹ V/m² where it is small.", "The remaining notes are on the crystal's structure and ground state.", "Another structure of this formula, one from OQMD in space group R-3m, lies 10 meV per atom below the crystal."]}, "run_times": {"this_property": ["r²SCAN+rVV10 single point with electric field gradients, 2 runs (6 atoms): 9 s (720 k-points) and 13 s (1,568 k-points) on 16 vCPUs (Intel Xeon)."]}}